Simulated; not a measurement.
{"formula": "CsBiCuCl6", "space_group": "C2", "property": "refractive index and optical absorption", "method": {"name": "r²SCAN+rVV10 by independent particles, moved to HSE06's gap, without excitons, local fields, phonons or spin–orbit coupling", "program": "dft", "known_error": "We have no test on magnets, and in our tests on 54 other crystals with direct gaps over 1.2 eV, it missed the refractive index measured below the gap by 3% on average."}, "notes": ["In a magnet one shift for all transitions is crude, and those within an ion's own shell, which colour many such crystals, are missing. If p, d or f levels of Bi form a band edge, spin–orbit coupling mixes them, which can brighten a weak or forbidden transition, though not one that parity forbids, and can shrink the spread between polarisations.", "The onsets share the error of HSE06's gap. In our tests on 44 magnetic insulators of 3d metals, HSE06 missed the measured gap, mostly an edge of absorption, by 0.7 eV on average, and was usually too wide.", "Coordinates of k are in the reciprocal axes of the conventional cell.", "The remaining notes are on the crystal's structure and ground state.", "r²SCAN binds monovalent Cu in halides too weakly against divalent Cu and the metal, by 0.3 to 0.5 eV for each Cu atom in our tests against measurement. So it makes the real CuCl, CuBr and CuI unstable, and halides with less Cu too stable.", "Without a U, the gap in r²SCAN+rVV10 of a compound with moments on an open d shell can be several times too narrow.", "r²SCAN+rVV10 can choose the wrong magnetic order, or give one to a crystal that really has none."], "caution": "The crystal's structure or ground state is in some doubt; see the notes after the results.", "values": {"refractive_index_at_long_wavelengths": 1.8, "electronic_permittivity": 3.24, "refractive_index_at_589_nm": 1.86, "refractive_index_at_589_nm_by_polarisation": {"at 36° from c": 1.78, "along b": 1.89, "at 42° from a": 1.9}, "birefringence_at_long_wavelengths": 0.099, "birefringence_at_589_nm": 0.116, "abbe_number": null, "onset_of_direct_absorption_at_1_per_μm_eV": 2.58, "onset_above_band_gap_eV": 0.05, "onset_of_direct_absorption_at_10_per_μm_eV": 4.58, "direct_absorption_at_589_nm_per_μm": 0, "efficiency_of_an_ideal_solar_cell_0.5_μm_thick_by_direct_absorption_percent": 5.8}, "structure": {"cell": {"a": 7.058, "b": 11.02, "c": 7.665, "beta": 96.38}, "sites": [["Cs", "2a", 0, 0, 0], ["Bi", "2b", 0, 0.6447, 0.5], ["Cu", "2b", 0, 0.2945, 0.5], ["Cl", "4c", 0.1317, 0.4388, 0.689], ["Cl", "4c", 0.196, 0.7813, 0.7368], ["Cl", "4c", 0.173, 0.1483, 0.6623]], "relaxed_in": "r²SCAN+rVV10", "starting_structure": "a calculated one from the Alexandria database"}, "ground_state": {"method": "r²SCAN+rVV10", "program": "dft", "energy_above_hull_meV_per_atom": 62, "magnetic_order": "ferromagnetic", "kind_of_order_is_decided_in_this_method": false}, "notes_on_the_results": {"notes": ["Every transition is moved up by 1.26 eV, which makes the least direct gap 2.57 eV, as in HSE06. The band gap in HSE06 is 2.53 eV, and without phonons nothing is absorbed between the two.", "The transition across r²SCAN+rVV10's least direct gap, at a point near k = (0, 0.6, 0.5), is weak: its Kane energy 2|p|²/m is 0.02 eV, as a mean over polarisations. No transition at that point up to 3.0 eV higher has a mean Kane energy of 1 eV.", "Some polarisation reaches 1 per μm at 2.57 eV, and at 2.74 eV all of them do, a spread of 0.18 eV. The first polarisation lies at 9° from a and the last at 30° from c, 76° apart.", "Up to 10 eV, the mean ε₂, smoothed by 0.1 eV, has 6 peaks, of which the lowest in energy and the most prominent are 0.60 at 3.6 eV, 4.5 at 5.9 eV, 4.9 at 6.5 eV and 3.9 at 7.2 eV.", "The mean index rises by 0.0875 from 656 to 486 nm, for an Abbe number of 9.8, which doesn't count, since the crystal absorbs at or near those wavelengths.", "Sunlight (AM1.5G) offers 5.8 mA/cm² above the band gap of 2.53 eV, of which a film 500 nm thick on a mirror, with no reflection at its front, absorbs 2.9. With only the radiative loss of a perfect absorber with that gap, a film's efficiency would be 5.8%.", "The remaining notes are on the crystal's structure and ground state.", "The magnetic order is undecided, since the lowest states are too close to rank with confidence.", "The gap depends on the order: in r²SCAN+rVV10 and on the same k-points, another state, with opposed spins and no net moment, has a gap that is 0.06 eV wider."]}, "run_times": {"this_property": ["HSE06 single point with band energies (9 atoms, 24 k-points, bands at 5 k-points, spin-polarised): 18 s on 16 vCPUs (AMD EPYC).", "r²SCAN+rVV10 single point with independent-particle optics (9 atoms, 180 k-points, 95 bands, k·p interpolation between the k-points, spin-polarised): 85 s on 16 vCPUs (Intel Xeon).", "r²SCAN+rVV10 single point with independent-particle optics (9 atoms, 180 k-points, 1 k-point for the optics, 16 empty bands, spin-polarised): 84 s on 16 vCPUs (Intel Xeon).", "Together these used 50 vCPU-minutes."]}}